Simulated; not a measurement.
{"title": "Co-reactant's ligand exchange, on α-cristobalite SiO₂(101) with 4.9 single silanols per nm²: first B(OMe)₃ binds at O–H and loses OMe as MeOH; and in this step H₂O replaces the grafted group's OMe with OH, releasing MeOH", "sort": "co-reactant's ligand exchange", "process": "Steps of this sort occur in a co-reactant's half-cycle of atomic layer deposition. These molecules and this surface are one of many combinations that were calculated for comparison, and need not be a working process.", "equation": "O–B(OMe)₂* + H₂O → O–B(OH)(OMe)* + MeOH", "notation": "A star marks what is bound to the surface. The atoms before a grafted atom count the surface's hydrogens that its ligands have taken, and it may be bonded to more. OMe is methoxo.", "surface": "α-cristobalite SiO₂(101) with 4.9 single silanols per nm², carrying the product of O–H* + B(OMe)₃ → O–B(OMe)₂* + MeOH. Its B atom is bonded to one O of the face's own", "molecules": ["B(OMe)₃, trimethoxyborane", "H₂O, water", "MeOH, methanol"], "series": [{"series": "on α-cristobalite SiO₂(101) with 4.9 single silanols per nm²: first M(OMe)₃ binds at O–H and loses OMe as MeOH; and in this step H₂O replaces the grafted group's OMe with OH, releasing MeOH", "what_changes": "the central atom M", "here": "B"}, {"series": "on α-cristobalite SiO₂(101) with 4.9 single silanols per nm²: first BL₃ binds at O–H and loses L as HL; and in this step H₂O replaces the grafted group's L with OH, releasing HL", "what_changes": "the ligand L", "here": "OMe"}, {"series": "on α-cristobalite SiO₂(101) with 4.9 single silanols per nm²: first B(OMe)₃ binds at O–H and loses OMe as MeOH; and in this step H₂O replaces the grafted group's OMe with OH, releasing MeOH, with or without a helper, whose own adsorption counts in energies from the gas", "what_changes": "the helping molecule", "here": "none"}], "method": {"slab": "The slab was cut from the bulk crystal, with two sheets of tetrahedra. Its lowest layers are held at the bulk's places, and their cut bonds are capped with H. Its top was annealed with the learned potential PET-MAD-S 1.6, and r²SCAN+rVV10 then chose among several forms. The cell has r²SCAN+rVV10's own lattice constants. For this record DFT relaxed all but the 40 held atoms of the slab's 122 (BSi₃₂C₂H₂₁O₆₆), in a periodic cell of 12.86 by 12.86 Å at 99° (1.63 nm²) that is 25 Å high. Any DFT that went into making the slab beforehand, as for its lattice constants, was done in our DFT code, another plane-wave PAW code.", "dft": "Plane-wave PAW DFT in VASP 6.6.1, with a cutoff of 500 eV, the Γ point alone, Gaussian smearing of 0.01 eV and a dipole correction. Each gas is one molecule in a box, at the same cutoff. The PAW datasets are VASP's B_GW, C_GW_new, H_GW, O_GW_new and Si, whose projectors are applied in real space on slabs. Structures were converged on r²SCAN+rVV10's own forces, to 0.03 eV/Å unless a doubt says otherwise, by our optimiser, in which a learned potential only chooses the next point. Each energy is then a single point from a fresh start, with its total moment held at a whole number. Where a closed shell on a slab had orbitals that polarise easily, or a narrow gap, a start with opposed moments was tried too, and a triplet if that won, if the gap was narrow or, in r²SCAN+rVV10, if one atom had filled and empty levels close together. A molecule with a small gap was tried at other total moments. Other methods began from r²SCAN+rVV10's moments, and on a slab kept an open shell's total. The lowest state is given, and that search can miss a lower one. The values in HSE06-D3(BJ), rev-vdW-DF2 and RPBE are such single points on r²SCAN+rVV10's structures, and not those methods' own minima or saddles. RPBE has no dispersion term, so can put a state that dispersion binds, as it does a large adsorbed molecule, far too high. Short launches in RPBE start each run, seed its spins, and print the charges of r²SCAN+rVV10's orbitals, which they then hold still. Their energies and forces, of which VASP can warn, aren't used.", "search": "Paths were searched with the potential PET-MAD (PET-MAD-S 1.6, learned from r²SCAN without spin), with D3(BJ) added. From 6 choices of reacting atoms it relaxed 210 poses with the bonds half made, tried to climb from 32 of them to saddles, and drove the bonds from 20 other starts, and found 43 paths, repeats included. The choices were of these sorts: at the grafted B, with the molecule's hydrogen going straight to the OMe; at the grafted B, with the molecule's proton passed on by an OH bonded to one Si. A second learned potential made 163 further searches for saddles and relaxed 200 poses of the adsorbed gas. The path that is given began as the second potential's proposal. 8 of the lowest paths were then tried in DFT. The record gives one that runs downhill from the gas if there is one, and otherwise the lowest, preferring those without side reactions. Each saddle has a negative curvature in DFT, and was followed down on both sides. A lower path, or another reaction altogether, may exist. Any barrier between the gas and the path's start wasn't searched for in DFT.", "clusters": "A value “on a cluster” is the slab's in HSE06-D3(BJ), plus the named method's less HSE06-D3(BJ)'s on CH11BO5Si, which is cut from each structure around the reacting atoms, with H on its 5 cut bonds. A gas is its own cluster. Those runs are PySCF's, all-electron and scalar-relativistic (X2C), with density fitting and no counterpoise correction. The functionals are in x2c-TZVPPall with added diffuse functions, and the VV10 and rVV10 terms are evaluated on densities that were converged without them. CCSD(T) is on restricted Hartree–Fock orbitals in x2c-TZVPPall, with a frozen core, and without the empty natural orbitals that MP2 and HSE06 hardly fill. MP2 adds those orbitals and the step to x2c-QZVPPall with diffuse functions, without extrapolating. Whatever the cluster leaves out, such as most of a molecule's binding by dispersion, stays the hybrid's. As a test of the cut, the change from r²SCAN+rVV10 to HSE06-D3(BJ) in the barrier differs by 0.05 eV between cluster and slab, or 7% of that value. In six other cases, ωB97M-V's values on a cluster lay a mean 0.07 eV (6%) from its values on the whole slab in our DFT code, mostly binding more, and 0.19 eV (25%) for one adsorption.", "zero_point_terms": "They are harmonic, from the vibrations of 14 atoms at and around the reacting bonds, with all the others held. Each is for r²SCAN+rVV10's own states, and needn't suit a method whose value is between others. DFT's are from central differences of 0.03 Å, which soften the turning of an X–H, so that a free H₂'s or HF's reads up to about 200i cm⁻¹. "}, "known_errors": ["This sort of step missed our check against measurements. Against 4 measured apparent activation energies, of silanes with silica's OH and of water with Al–CH₃, with zero-point terms added, r²SCAN+rVV10 was off by 0.27 eV on average (31% of their mean size), and too low in 2. On the same structures the error was 0.26 eV (30%) in HSE06-D3(BJ), 0.28 eV (33%) in rev-vdW-DF2, 0.48 eV (56%) in RPBE. Of 5 differences over 0.3 eV between those cases, r²SCAN+rVV10 had the right sign in 3, and was off by 0.45 eV (55%) on average. One reference was measured in supercritical CO₂, and one is our slope through two measured rates. No barrier of a metal precursor, or on a nitride, was checked. As a rough test of energies, one molecule's ligand exchanges in r²SCAN+rVV10 released this share of a whole cycle's measured heat, which includes the film's condensation: 72% for Al₂O₃. These checks, and any counts of repeated searches, are from calculations in our DFT code, another code. On our DFT code's structures for 81 cases, VASP's barriers and energies differed from that code's by a mean 0.016 eV in r²SCAN+rVV10 (1.4% of their mean size), by 0.009 eV or less in HSE06-D3(BJ) and RPBE (under 1%), and by 0.031 eV in rev-vdW-DF2 (3%). In the 38 quickest of 64 cases that were repeated whole, r²SCAN+rVV10's values differed by a median 0.013 eV (1%). But three of those searches ended with another path or site, and had values up to fourfold, or 1.5 eV, apart.", "In 97 random steps of this kind, searched with one potential, a second search with twice the tries found a path more than 0.1 eV lower, or one with no barrier, in 16, where barriers averaged 0.9 eV. Three slower ones hadn't ended, and neither search can find a mechanism that wasn't among its routes.", "In our DFT code, a finer k-mesh moved barriers and reaction energies by under 0.01 eV on average (under 1%), and by 0.17 eV at most.", "Energies are electronic ones, extrapolated to no smearing, with no zero-point, thermal or entropy terms and no spin–orbit coupling. They hold for this slab and coverage, and the slab's size wasn't varied for this case."], "doubts": ["Some of these results are doubtful; see the notes after them."], "reacting_bonds": {"site_and_mechanism": "at the grafted B, with the molecule's proton passed on by an OH bonded to one Si", "bonds_to_form": ["B112–O123", "H124–O105", "H102–O119"], "bonds_to_break": ["O123–H124", "O105–H102"], "bonds_free_to_break_or_stay": ["B112–O119"]}, "outcome": "One saddle was found on the path. The path's largest rise is from the adsorbed complex to the products apart.", "values": [{"quantity": "barrier", "definition": "The energy of the saddle less that of the adsorbed complex. The path itself starts 0.50 eV above the latter, and no barrier between those two was calculated.", "eV": {"r²SCAN+rVV10": 0.79, "CCSD(T) on a cluster": 1.02, "HSE06-D3(BJ)": 0.9, "rev-vdW-DF2": 0.77, "RPBE": 0.97, "ωB97M-V on a cluster": 1.02}, "agreement": "The slab's 3 methods with dispersion span 0.13 eV, or 16% of r²SCAN+rVV10's value.", "zero_point_term_to_add_eV": {"r²SCAN+rVV10": -0.12}}, {"quantity": "saddle's energy from the gas", "definition": "The energy of the saddle less that of the reactants apart. It's negative where the saddle lies below the gas's level.", "eV": {"r²SCAN+rVV10": 0.02, "CCSD(T) on a cluster": 0.28, "HSE06-D3(BJ)": 0.16, "rev-vdW-DF2": 0.06, "RPBE": 0.6, "ωB97M-V on a cluster": 0.27}, "agreement": "The slab's 3 methods with dispersion agree on the sign, and span 0.14 eV.", "zero_point_term_to_add_eV": {"r²SCAN+rVV10": 0.0}}, {"quantity": "reverse barrier", "definition": "The energy of the saddle less that of the path's end.", "eV": {"r²SCAN+rVV10": 0.51, "CCSD(T) on a cluster": 0.68, "HSE06-D3(BJ)": 0.59, "rev-vdW-DF2": 0.47, "RPBE": 0.77, "ωB97M-V on a cluster": 0.68}, "agreement": "The slab's 3 methods with dispersion span 0.12 eV, or 24% of r²SCAN+rVV10's value.", "zero_point_term_to_add_eV": {"r²SCAN+rVV10": -0.12}}, {"quantity": "largest rise", "definition": "Each method's own largest rise from one state to a later one, between the reactants and the products, among the states that it calculated. In r²SCAN+rVV10 it's from the adsorbed complex to the products apart.", "eV": {"r²SCAN+rVV10": 1.09, "CCSD(T) on a cluster": 1.09, "HSE06-D3(BJ)": 1.03, "rev-vdW-DF2": 1.06, "RPBE": 0.97, "ωB97M-V on a cluster": 1.09}, "agreement": "The slab's 3 methods with dispersion span 0.06 eV, or 6% of r²SCAN+rVV10's value.", "zero_point_term_to_add_eV": {"r²SCAN+rVV10": -0.05}}, {"quantity": "adsorption energy", "definition": "The energy of the adsorbed complex less that of the reactants apart. It's negative where the gas binds, before it reacts. Only places near the reacting sites were searched.", "eV": {"r²SCAN+rVV10": -0.77, "CCSD(T) on a cluster": -0.74, "HSE06-D3(BJ)": -0.74, "rev-vdW-DF2": -0.7, "RPBE": -0.38, "ωB97M-V on a cluster": -0.74}, "agreement": "The slab's 3 methods with dispersion agree on the sign, and span 0.07 eV, or 9% of r²SCAN+rVV10's value. RPBE, without dispersion, has the same sign as r²SCAN+rVV10.", "zero_point_term_to_add_eV": {"r²SCAN+rVV10": 0.11}}, {"quantity": "reaction energy", "definition": "The energy of the products apart less that of the reactants apart. It's negative where the step releases energy. The surface after was relaxed from this path's end, and may not be in its lowest form.", "eV": {"r²SCAN+rVV10": 0.33, "CCSD(T) on a cluster": 0.34, "HSE06-D3(BJ)": 0.29, "rev-vdW-DF2": 0.36, "RPBE": 0.09, "ωB97M-V on a cluster": 0.35}, "agreement": "The slab's 3 methods with dispersion agree on the sign, and span 0.07 eV, or 21% of r²SCAN+rVV10's value. RPBE, without dispersion, has the same sign as r²SCAN+rVV10.", "zero_point_term_to_add_eV": {"r²SCAN+rVV10": 0.06}}, {"quantity": "reaction energy to the lowest product found", "definition": "The same equation's energy, to the lowest product of a separate search over sites and conformers, which a learned potential proposed and DFT relaxed. No path to that product was calculated. This case's series take this value. Its route or site, before it relaxed: at the grafted B, with the molecule's hydrogen going straight to the OMe. In it B112 is bonded to O98, O119 and O123; O123 is bonded to H125 and B112.", "eV": {"r²SCAN+rVV10": 0.03, "HSE06-D3(BJ)": 0.04, "rev-vdW-DF2": 0.07, "RPBE": -0.08}, "agreement": "The slab's 3 methods with dispersion agree on the sign, and span 0.04 eV."}, {"quantity": "reaction energy before anything leaves", "definition": "The energy of the path's end less that of the reactants apart.", "eV": {"r²SCAN+rVV10": -0.49, "CCSD(T) on a cluster": -0.4, "HSE06-D3(BJ)": -0.43, "rev-vdW-DF2": -0.4, "RPBE": -0.17, "ωB97M-V on a cluster": -0.41}, "agreement": "The slab's 3 methods with dispersion agree on the sign, and span 0.09 eV, or 18% of r²SCAN+rVV10's value. RPBE, without dispersion, has the same sign as r²SCAN+rVV10.", "zero_point_term_to_add_eV": {"r²SCAN+rVV10": 0.12}}, {"quantity": "desorption energy of what leaves", "definition": "The energy of the products apart less that of the path's end. It includes the surface's relaxation afterwards, and no barrier to it was searched for.", "eV": {"r²SCAN+rVV10": 0.82, "CCSD(T) on a cluster": 0.75, "HSE06-D3(BJ)": 0.72, "rev-vdW-DF2": 0.76, "RPBE": 0.26, "ωB97M-V on a cluster": 0.75}, "agreement": "The slab's 3 methods with dispersion agree on the sign, and span 0.10 eV, or 12% of r²SCAN+rVV10's value. RPBE, without dispersion, has the same sign as r²SCAN+rVV10.", "zero_point_term_to_add_eV": {"r²SCAN+rVV10": -0.05}}], "rate_constants": {"about": "log₁₀ of rates in s⁻¹ over one saddle at one site, by harmonic transition-state theory. Each takes its method's energies, and r²SCAN+rVV10's quantum vibrations of the atoms that the zero-point terms cover, with those under 50 cm⁻¹ raised to that. The spread is that of the methods with dispersion. It isn't the whole error, since tunnelling, other paths, anharmonic motion and the other atoms' entropy are left out. None is given where a barrier is too low for the theory, or from a molecule that the method binds by under 3kT. They haven't been checked against measurements, and aren't rates of growth or etching.", "tables": [{"of": "From the gas over the saddle. It's for a free site and an ideal gas at 1 Torr, and holds while adsorbed molecules mostly desorb again. None is given where they would mostly fill the site. The products lie above this saddle, so the whole step can be far slower.", "rates": [{"celsius": 100, "log10_per_second": {"r²SCAN+rVV10": 1.3, "CCSD(T) on a cluster": -2.1, "HSE06-D3(BJ)": -0.5, "rev-vdW-DF2": 0.7, "RPBE": -6.5, "ωB97M-V on a cluster": -2.1}, "spread_in_decades": 3.4}, {"celsius": 200, "log10_per_second": {"r²SCAN+rVV10": 1.1, "CCSD(T) on a cluster": -1.6, "HSE06-D3(BJ)": -0.3, "rev-vdW-DF2": 0.7, "RPBE": -5.0, "ωB97M-V on a cluster": -1.5}, "spread_in_decades": 2.7}, {"celsius": 300, "log10_per_second": {"r²SCAN+rVV10": 1.0, "CCSD(T) on a cluster": -1.2, "HSE06-D3(BJ)": -0.1, "rev-vdW-DF2": 0.7, "RPBE": -4.0, "ωB97M-V on a cluster": -1.2}, "spread_in_decades": 2.2}, {"celsius": 400, "log10_per_second": {"r²SCAN+rVV10": 1.0, "CCSD(T) on a cluster": -0.9, "HSE06-D3(BJ)": 0.0, "rev-vdW-DF2": 0.6, "RPBE": -3.3, "ωB97M-V on a cluster": -0.9}, "spread_in_decades": 1.9}]}, {"of": "From the adsorbed complex over the saddle. The molecule can desorb instead, so this doesn't rank gases by how readily they react. The products lie above this saddle, so the whole step can be far slower.", "rates": [{"celsius": 100, "log10_per_second": {"r²SCAN+rVV10": 2.8, "CCSD(T) on a cluster": -0.3, "HSE06-D3(BJ)": 1.3, "rev-vdW-DF2": 3.1, "RPBE": 0.3, "ωB97M-V on a cluster": -0.2}, "spread_in_decades": 3.4}, {"celsius": 200, "log10_per_second": {"r²SCAN+rVV10": 4.6, "CCSD(T) on a cluster": 2.2, "HSE06-D3(BJ)": 3.4, "rev-vdW-DF2": 4.8, "RPBE": 2.6, "ωB97M-V on a cluster": 2.2}, "spread_in_decades": 2.6}, {"celsius": 300, "log10_per_second": {"r²SCAN+rVV10": 5.8, "CCSD(T) on a cluster": 3.8, "HSE06-D3(BJ)": 4.8, "rev-vdW-DF2": 5.9, "RPBE": 4.1, "ωB97M-V on a cluster": 3.8}, "spread_in_decades": 2.1}, {"celsius": 400, "log10_per_second": {"r²SCAN+rVV10": 6.6, "CCSD(T) on a cluster": 4.9, "HSE06-D3(BJ)": 5.7, "rev-vdW-DF2": 6.7, "RPBE": 5.2, "ωB97M-V on a cluster": 4.9}, "spread_in_decades": 1.8}]}, {"of": "Backwards from the path's end over the saddle. The molecule can desorb instead, so this doesn't rank gases by how readily they react.", "rates": [{"celsius": 100, "log10_per_second": {"r²SCAN+rVV10": 6.0, "CCSD(T) on a cluster": 3.8, "HSE06-D3(BJ)": 5.0, "rev-vdW-DF2": 6.6, "RPBE": 2.6, "ωB97M-V on a cluster": 3.8}, "spread_in_decades": 2.8}, {"celsius": 200, "log10_per_second": {"r²SCAN+rVV10": 7.1, "CCSD(T) on a cluster": 5.3, "HSE06-D3(BJ)": 6.2, "rev-vdW-DF2": 7.5, "RPBE": 4.3, "ωB97M-V on a cluster": 5.3}, "spread_in_decades": 2.2}, {"celsius": 300, "log10_per_second": {"r²SCAN+rVV10": 7.7, "CCSD(T) on a cluster": 6.2, "HSE06-D3(BJ)": 7.0, "rev-vdW-DF2": 8.1, "RPBE": 5.4, "ωB97M-V on a cluster": 6.2}, "spread_in_decades": 1.9}, {"celsius": 400, "log10_per_second": {"r²SCAN+rVV10": 8.2, "CCSD(T) on a cluster": 6.9, "HSE06-D3(BJ)": 7.6, "rev-vdW-DF2": 8.5, "RPBE": 6.2, "ωB97M-V on a cluster": 6.9}, "spread_in_decades": 1.6}]}]}, "notes": ["HSE06-D3(BJ)'s exact exchange is on VASP's coarser grid (PRECFOCK = Fast). "], "states": {"about": "All of these are r²SCAN+rVV10's, unless a key names another method. An atom's number is its place in the cell, and a bonded neighbour is any atom within about 1.3 times the sum of the covalent radii, which at a saddle can be a mere contact. Energies count from the surface before the step, with any arriving gas far away. An imaginary wavenumber is from DFT's curvature along a direction that the optimiser's model gave, so its size is roughly a lower limit. Stiff vibrations are the harmonic ones above 1300 cm⁻¹, of the atoms around the reacting bonds alone. A slab's gap and edges are those of the whole thin slab at its k-points, surface states and underside included, so they aren't the material's own. Where a molecule has no bound empty level, its LUMO is a state of its box. The dipole is the whole cell's, and is positive where its positive end is on top. Bader's charges are from VASP's smooth valence density, in basins that critic2 found, and in tests lay up to 0.23 e from those of our DFT code (about 6% of Si's, and 10% of H's). ", "in_order": [{"state": "the surface before the step", "is": "a minimum", "lengths_Å": {"H102–O119": 3.74, "O105–H102": 0.96, "B112–O119": 1.37}, "bonded_neighbours_Å": {"H102": "O105 0.96", "O105": "H102 0.96, Si81 1.62", "B112": "O114 1.35, O98 1.37, O119 1.37", "O119": "B112 1.37, C118 1.43"}, "bader_charges_e": {"H102": 0.68, "O105": -1.48, "B112": 2.39, "O119": -1.37}, "gap_eV": {"r²SCAN+rVV10": 6.09, "HSE06-D3(BJ)": 7.12}, "band_edges_from_the_vacuum_eV": {"r²SCAN+rVV10": {"highest_filled": -7.38, "lowest_empty": -1.29}, "HSE06-D3(BJ)": {"highest_filled": -8.23, "lowest_empty": -1.1}}, "dipole_e_Å": 0.16}, {"state": "the arriving gas", "is": "a molecule of H₂O", "lengths_Å": {"O123–H124": 0.96}, "stiff_vibrations_per_cm": [1629, 3778, 3882], "bonded_neighbours_Å": {"O123": "H124 0.96, H125 0.96", "H124": "O123 0.96"}, "bader_charges_e": {"O123": -1.25, "H124": 0.62}, "homo_lumo_gap_eV": {"r²SCAN+rVV10": 7.19, "HSE06-D3(BJ)": 7.95}}, {"state": "the adsorbed complex", "is": "a minimum off the path, the lowest that was found with the gas whole, which may lie at another site", "energy_eV": -0.77, "lengths_Å": {"O123–H124": 0.96, "H125–O106": 1.69, "O123–H104": 1.76}, "bonded_neighbours_Å": {"H104": "O100 0.98", "O106": "H109 0.99, Si82 1.62", "O123": "H124 0.96, H125 0.99", "H124": "O123 0.96", "H125": "O123 0.99"}, "bader_charges_e": {"H104": 0.69, "O106": -1.51, "O123": -1.35, "H124": 0.66, "H125": 0.71, "sum over the atoms from the gas": 0.02}, "gap_eV": {"r²SCAN+rVV10": 6.24, "HSE06-D3(BJ)": 7.17}, "dipole_e_Å": 0.48}, {"state": "the path's start", "is": "a minimum", "energy_eV": -0.26, "lengths_Å": {"B112–O123": 1.66, "H124–O105": 1.7, "H102–O119": 1.74, "O123–H124": 1.0, "O105–H102": 0.99, "B112–O119": 1.46}}, {"state": "the saddle", "is": "a saddle", "energy_eV": 0.02, "lengths_Å": {"B112–O123": 1.52, "H124–O105": 1.27, "H102–O119": 1.16, "O123–H124": 1.15, "O105–H102": 1.28, "B112–O119": 1.6}, "angles_deg": {"H124–O123–B112": 107, "O119–B112–O123": 99, "O123–H124–O105": 157, "H102–O105–H124": 80, "O105–H102–O119": 160, "B112–O119–H102": 103}, "imaginary_wavenumber_per_cm": 884, "bonded_neighbours_Å": {"H102": "O119 1.16", "O105": "Si81 1.62", "B112": "O114 1.39, O98 1.42, O123 1.52, O119 1.60", "O119": "H102 1.16, C118 1.45, B112 1.60", "O123": "H125 0.97, H124 1.15, B112 1.52", "H124": "O123 1.15"}, "bader_charges_e": {"H102": 0.65, "O105": -1.47, "B112": 2.41, "O119": -1.28, "O123": -1.41, "H124": 0.67}, "gap_eV": {"r²SCAN+rVV10": 5.5, "HSE06-D3(BJ)": 6.55}, "dipole_e_Å": 0.19}, {"state": "the path's end", "is": "a minimum", "energy_eV": -0.49, "lengths_Å": {"B112–O123": 1.38, "H124–O105": 0.98, "H102–O119": 0.97, "O123–H124": 1.76, "O105–H102": 1.91, "B112–O119": 2.9}, "bonded_neighbours_Å": {"H102": "O119 0.97", "O105": "H124 0.98, Si81 1.62", "B112": "O114 1.35, O98 1.37, O123 1.38", "O119": "H102 0.97, C118 1.43", "O123": "H125 0.97, B112 1.38", "H124": "O105 0.98"}, "bader_charges_e": {"H102": 0.64, "O105": -1.5, "B112": 2.38, "O119": -1.21, "O123": -1.44, "H124": 0.7}, "gap_eV": {"r²SCAN+rVV10": 5.88, "HSE06-D3(BJ)": 6.99}, "dipole_e_Å": 0.02}, {"state": "the surface after the step", "is": "a minimum", "lengths_Å": {"B112–O123": 1.38, "H124–O105": 0.97, "O123–H124": 1.78}, "stiff_vibrations_per_cm": [1349, 1422, 3518, 3705], "bonded_neighbours_Å": {"O105": "H124 0.97, Si81 1.60", "B112": "O114 1.35, O98 1.37, O123 1.38", "O123": "H125 0.97, B112 1.38", "H124": "O105 0.97"}, "bader_charges_e": {"O105": -1.51, "B112": 2.38, "O123": -1.45, "H124": 0.7}, "gap_eV": {"r²SCAN+rVV10": 6.1, "HSE06-D3(BJ)": 7.14}, "band_edges_from_the_vacuum_eV": {"r²SCAN+rVV10": {"highest_filled": -7.75, "lowest_empty": -1.64}, "HSE06-D3(BJ)": {"highest_filled": -8.61, "lowest_empty": -1.47}}, "dipole_e_Å": -0.17}, {"state": "the leaving gas", "is": "a molecule of CH₄O", "lengths_Å": {"H102–O119": 0.96}, "stiff_vibrations_per_cm": [1367, 1462, 1486, 1500, 2982, 3036, 3111, 3799], "bonded_neighbours_Å": {"H102": "O119 0.96", "O119": "H102 0.96, C118 1.42"}, "bader_charges_e": {"H102": 0.61, "O119": -1.16}, "homo_lumo_gap_eV": {"r²SCAN+rVV10": 6.37, "HSE06-D3(BJ)": 7.04}}]}, "structures": {"about": "Positions in Å of the reacting groups and the atoms that hold them, with the vacuum along +z. The slab is periodic in its plane, so two bonded atoms may be printed a cell apart. The minima and saddles are r²SCAN+rVV10's.", "the path's start": "Si81 5.08 12.30 12.79; O98 1.38 11.34 13.72; H102 4.04 12.26 14.73; O105 4.77 11.75 14.30; B112 1.76 11.24 15.08; O114 0.82 10.75 15.99; C118 2.62 12.75 16.82; O119 2.45 12.48 15.42; H120 3.19 11.95 17.31; H121 3.17 13.69 16.91; H122 1.65 12.85 17.32; O123 2.97 10.11 15.20; H124 3.79 10.43 14.74; H125 2.74 9.25 14.82", "the saddle": "Si81 5.08 12.31 12.82; O98 1.42 11.27 13.78; H102 3.73 12.35 14.83; O105 4.76 11.79 14.32; B112 1.98 11.09 15.06; O114 1.13 10.73 16.10; C118 2.95 12.78 16.75; O119 2.70 12.48 15.35; H120 3.50 11.95 17.21; H121 3.54 13.69 16.79; H122 2.00 12.91 17.25; O123 3.20 10.17 15.07; H124 4.08 10.76 14.62; H125 3.12 9.31 14.63", "the path's end": "Si81 5.14 12.31 12.83; O98 1.20 11.01 13.90; H102 3.68 13.05 15.03; O105 5.00 11.83 14.37; B112 1.84 10.67 15.08; O114 1.28 10.97 16.27; C118 3.08 13.48 16.85; O119 2.86 13.36 15.44; H120 3.35 12.52 17.28; H121 3.85 14.22 17.06; H122 2.14 13.81 17.29; O123 3.07 10.04 15.11; H124 4.37 11.12 14.63; H125 3.26 9.42 14.39"}, "notes_on_the_results": {"doubts": ["The path's start lies 0.50 eV above the adsorbed complex. No path up to it was converged, so a higher saddle may lie there. Or a much easier way may start from that complex."]}, "run_times": ["search for the lowest product with the learned potential PET-MAD and D3(BJ), 2 runs (125 to 128 atoms): 881 to 929 s each on 16 vCPUs (AMD EPYC).", "first guesses at the step's saddles with the learned potential PET-MAD and D3(BJ), 2 runs (125 to 128 atoms): 600 to 881 s each on 16 vCPUs (AMD EPYC).", "relaxations with a learned potential, and not DFT, 3 runs (119 to 125 atoms): 21 to 60 s each on one shared H100.", "checks of the proposed structures with the learned potential PET-MAD and D3(BJ), 3 runs (125 to 128 atoms): 40 to 1,521 s each on 8 vCPUs (AMD EPYC, Intel Xeon).", "search for the step's paths with the learned potential PET-MAD and D3(BJ) (125 atoms): 4,532 s on 16 vCPUs (AMD EPYC).", "searches for saddles and their ends with a learned potential, and not DFT, 3 runs (125 atoms): 21 to 255 s each on one shared H100.", "single points of a molecule or a capped cluster in HSE06-D3(BJ), ωB97M-V, r²SCAN+rVV10, in a triple-zeta basis, in PySCF, 7 runs (3 to 19 atoms): 15 to 122 s each on 8 vCPUs (AMD EPYC, Intel Xeon).", "CCSD(T) of a molecule or a capped cluster in a triple-zeta basis, with MP2 in a quadruple-zeta one, in PySCF, 4 runs (16 to 19 atoms): 269 to 510 s each on 16 vCPUs (AMD EPYC, Intel Xeon).", "CCSD(T) of a molecule or a capped cluster in a triple-zeta basis, with MP2 in a quadruple-zeta one, in PySCF, 3 runs (3 to 13 atoms): 9 to 83 s each on 8 vCPUs (AMD EPYC, Intel Xeon)."]}